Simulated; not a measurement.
{"formula": "Mg2ZnO3", "space_group": "P-3m1", "property": "point defect", "of": {"defect": "Cl on O's site", "site": ["O", "2d", "1/3", "2/3", 0.8283]}, "method": {"name": "HSE06 supercell at one k-point, with the atoms held where r²SCAN left them after a search in PBEsol, and corrected for its size", "program": "VASP 6.6.1, with our DFT code for the band gap and the permittivities, and pydefect 0.10.1 for the correction", "known_error": "Twenty donors' levels were 0.13 eV from measured ones on average, but the eight deeper than 0.1 eV were 0.3 off and the worst 1.2."}, "notes": ["Charges from +1 to −1 were calculated, in a supercell of 96 atoms whose images lie 10.4 Å apart. There, at one mean-value k-point, away from Γ, VASP relaxed nine defect structures with PBEsol, and then, with r²SCAN, the best at each charge that the defect held. A relaxation stops, often at its first step in the second functional, once it is predicted to gain under 4 meV more in the first or 8 meV in the second, and that gain is counted. One that runs out of steps may have up to 50 meV left. The size correction (after Kumagai and Oba) uses a static permittivity of 12.3 to 14.2 by axis. Of two sites it is on the one that is lowest at a charge of +1, by 0.49 eV in PBEsol. Its other charges were started only there, and on another site its levels may differ.", "Only the nearest neighbours are listed, so longer bonds may be left out.", "The remaining notes are on the crystal's structure and ground state.", "The gap in r²SCAN is typically 20 to 30% too narrow, by our tests."], "caution": "Some of these results are doubtful; see the notes after them.", "structure": {"cell": {"a": 2.991, "c": 7.307}, "sites": [["Mg", "2d", "1/3", "2/3", 0.3341], ["Zn", "1a", 0, 0, 0], ["O", "1b", 0, 0, 0.5], ["O", "2d", "1/3", "2/3", 0.8283]], "relaxed_in": "r²SCAN", "starting_structure": "a calculated one from the Materials Project"}, "values": {"host_band_gap_eV": 4.97, "stable_charges": [1, 0], "transition_levels": [{"charges": "+1/0", "above_valence_band_eV": 4.94, "below_conduction_band_eV": 0.03, "kind": "shallow donor"}]}, "ground_state": {"method": "r²SCAN", "program": "our DFT code", "energy_above_hull_meV_per_atom": 34, "magnetic_order": "none"}, "notes_on_the_results": {"notes": ["VASP then ran HSE06 on two of the defect's structures and on the perfect cell, with the atoms held. Those are the states that were stable in r²SCAN or might become so, and the hybrid hasn't tested any other charge. The valence-band top is the perfect cell's highest level, moved by r²SCAN's step from its k-point to the true top, and the gap of 5.0 eV is HSE06's by our DFT code.", "As the Fermi level rises through the gap, the defect's charge goes from +1 to 0. (+1/0) is shallow: no deeper state of its electron was found, and a hydrogen-like model with a calculated band mass of 0.34 free-electron masses binds it by roughly 0.025 eV. No negative state was found to be stable in the gap.", "Counting from the valence-band top, the study from r²SCAN's energies, in the same gap, has (+1/0) shallow, about 0.025 eV from the conduction-band bottom by a hydrogen-like model.", "At a charge of +1, it has 3 Zn at 2.33 Å and 3 Mg at 2.34 Å, where O had 3 Mg at 2.10 Å and 3 Zn at 2.13 Å.", "In HSE06 some of the charge is in a band at a charge of 0, so that state is left out.", "At a charge of −1 the extra electrons spread widely from each of the search's usual starting structures that settled in PBEsol, whose conduction band lies too low. So three distorted starting structures were relaxed again at a k-point where that band lies 0.61 eV higher. None gave a settled structure with those electrons localised in the gap. A DX centre isn't ruled out.", "These further numbers aren't settled. A state at a charge of 0 isn't counted, since some of the charge is in a band. If it is counted, then by HSE06's own states, at +1 and 0, (+1/0) lies 0.41 eV inside the conduction band. The energy of so spread an electron depends on the cell. At its one k-point, the perfect crystal's lowest empty level lies 0.68 eV above the conduction-band bottom, and the electron gains up to 0.14 eV by exchange with itself.", "A shallow level's depth isn't the hybrid's own, since the model takes its mass and permittivity from the study in r²SCAN. HSE06 often makes so wide a gap too narrow, by a few tenths of an eV or, in the widest, by over 2 eV, so levels may lie further from one edge or both than is given, and one just inside the true gap may be missed.", "The remaining notes are on the crystal's structure and ground state.", "Learned potentials relaxed some other structures of this formula and put them higher, and DFT didn't calculate them, so one may still be lower."]}, "run_times": {"this_property": ["Our DFT code, r²SCAN single point (6 atoms, 243 k-points): 3 s on 4 vCPUs (AMD EPYC 9R45).", "Our DFT code, HSE06 single point with band energies (6 atoms, 147 k-points, bands at 3 k-points): 15 s on 16 vCPUs (AMD EPYC).", "Our DFT code, r²SCAN single point with band energies (6 atoms, 400 k-points, bands at 4 k-points): 3 s on 4 vCPUs (AMD EPYC 9R45).", "Our DFT code, r²SCAN DFPT Γ-point phonons, permittivity and Born charges with their ground state (6 atoms, 243 k-points, further k-points of its own for the field's response): 12 s on 4 vCPUs (AMD EPYC 9R45).", "pydefect, finite-size charge corrections, 12 runs: 2 to 3 s each on 4 vCPUs (AMD EPYC), summing to 33 s.", "Its runs, timed or not, include those on the perfect crystal, and the semilocal search for the defect's structures."]}}